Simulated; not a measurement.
{"formula": "Ti8CrBi2", "space_group": "Immm", "property": "electric field gradients and quadrupole couplings", "method": {"name": "r²SCAN", "program": "dft", "known_error": "In our tests on 74 crystals, none a known magnet or with a U, 83 quadrupole couplings lay typically 10% from the measured ones, but small ones can be far off, and in four salts with nearly degenerate d orbitals Fe's Mössbauer splittings were mostly 1.6 to 3 times too large."}, "notes": ["The gradients are for atoms at rest. Vzz is the tensor's principal value of largest size. A coupling is the size of eQVzz/h, for the isotope's tabulated quadrupole moment Q (Stone, IAEA, INDC(NDS)-0833, 2021, and for Bi arXiv:2503.19488). A site's number counts its element's sites in the structure's order. The gradients are calculated with harder PAW data than usual, which can change the gradients at elements other than Bi by about a tenth.", "Spin–orbit coupling is left out, which can move the gradients at and beside Bi. In our tests it moved some heavy elements' by next to nothing, and Bi's in Bi₂Se₃ by over half.", "The gradients are those of the magnetic state, whose order, uneven filling of the orbitals or slight distortion can give a site a gradient or an asymmetry that the structure's symmetry forbids. Where it makes a site's atoms differ, the largest is given. An NQR line leaves out the hyperfine field of that order, which would split it.", "The remaining notes are on the crystal's structure and ground state.", "r²SCAN puts the magnetic metals Cr, Fe and Co too low in energy beside many of their compounds, so one that has been made can seem unstable, most of all where that element is among its competing phases.", "r²SCAN can give a metal moments that are too large, or that the real one lacks, and can choose the wrong order."], "caution": "Some of these results are doubtful; see the notes after them.", "structure": {"cell": {"a": 4.782, "b": 6.232, "c": 13.398}, "sites": [["Ti", "4g", 0, 0.2546, 0], ["Ti", "4i", 0, 0, 0.1649], ["Ti", "8l", 0, 0.2352, 0.3804], ["Cr", "2b", 0, 0.5, 0.5], ["Bi", "4j", 0.5, 0, 0.3085]], "relaxed_in": "r²SCAN", "starting_structure": "a calculated one from the Alexandria database"}, "values": {"sites": {"Ti1": {"Vzz_1e21_V_per_m2": -3.79, "asymmetry": 0.03, "isotope": "49Ti", "quadrupole_coupling_size_MHz": 22.6, "highest_NQR_line_MHz": 4.85}, "Ti2": {"Vzz_1e21_V_per_m2": 2.22, "asymmetry": 0.02, "isotope": "49Ti", "quadrupole_coupling_size_MHz": 13.2, "highest_NQR_line_MHz": 2.84}, "Ti3": {"Vzz_1e21_V_per_m2": 3.88, "asymmetry": 0.08, "isotope": "49Ti", "quadrupole_coupling_size_MHz": 23.2, "highest_NQR_line_MHz": 4.96}, "Cr": {"Vzz_1e21_V_per_m2": 4.83, "asymmetry": 0.72, "isotope": "53Cr", "quadrupole_coupling_size_MHz": 17.5, "highest_NQR_line_MHz": 9.48}, "Bi": {"Vzz_1e21_V_per_m2": 10.3, "asymmetry": 0.86, "Vzz_axis": "along b (towards a neighbouring Ti)", "isotope": "209Bi", "quadrupole_coupling_size_MHz": 105, "highest_NQR_line_MHz": 16.3}}}, "ground_state": {"method": "r²SCAN", "program": "dft", "energy_above_hull_meV_per_atom": 91, "magnetic_order": "antiferromagnetic"}, "notes_on_the_results": {"notes": ["By Löwdin's projections, Bi's p orbital along the axis of Vzz holds 1.30 electrons, and the two across it 1.33 each on average. These counts move charge from anions to cations, so they compare only between sites with like neighbours, and to about 0.03 electron. In our tests an imbalance of under 0.2 electron followed the gradient poorly.", "At Ti1, Ti2, Ti3 and Cr, a coarser mesh of k-points may change the gradient by up to a quarter, or by 0.04 × 10²¹ V/m² where it is small.", "Where the asymmetry is near 1, Vzz's sign and axis say little."]}, "run_times": {"this_property": ["r²SCAN single point with electric field gradients, 2 runs (22 atoms, spin-polarised, 800 eV cutoff): 8.0 min (240 k-points) and 15 min (480 k-points) on 16 vCPUs (Intel Xeon).", "r²SCAN single point (22 atoms, 240 k-points, spin-polarised): 2.4 min on 16 vCPUs (Intel Xeon).", "Together these used 6.6 vCPU-hours."]}}